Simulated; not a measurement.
{"formula": "Ba2BiTaO6", "space_group": "C2/m", "property": "point defect", "of": {"defect": "Sn on Bi's site"}, "method": {"name": "r²SCAN supercell at one k-point, searched from several starting structures in PBEsol, relaxed in VASP, given its energies by single points in our DFT code, corrected for its size, and set against HSE06's band edges", "program": "VASP 6.6.1 for the supercells' structures, with our DFT code for their energies, our DFT code for the band edges and the permittivity, and pydefect 0.10.1 for the correction", "known_error": "Twenty donors' levels were 0.15 eV from measured ones on average, but the seven deeper than 0.1 eV were 0.4 off and the worst 1.4; formation energies were 0.5 eV off for Schottky and Frenkel pairs, nearly all in halides, and a like calculation of neutral oxygen vacancies was 0.8 eV off. All those tests but the oxygen vacancies' had VASP's energies for the supercells, and not our DFT code's. The cells weren't relaxed again in our DFT code, which would usually change the energies only slightly."}, "notes": ["Charges from +1 to −1 were calculated, in a supercell of 60 atoms whose images lie 10.5 Å apart. There, at one mean-value k-point, away from Γ, VASP relaxed nine defect structures with PBEsol, and then, with r²SCAN, the best at each charge that the defect held. A relaxation stops, often at its first step in the second functional, once it is predicted to gain under 4 meV more in the first or 8 meV in the second, and that gain is counted. One that runs out of steps may have up to 50 meV left. The size correction (after Kumagai and Oba) uses a static permittivity of 86 to 122 by axis.", "Only the nearest neighbours are listed, so longer bonds may be left out. In such a compound of Bi and Ta, HSE06's gap may be too wide as well as too narrow, and the levels' depths err with it. The edges' error also passes into the formation energies of charged states, and of those with a shallow or localised carrier.", "The remaining notes are on the crystal's structure and ground state.", "With spin–orbit coupling a gap in r²SCAN is usually too narrow, so it needn't be nearer the real one than the gap without."], "caution": "Some of these results are doubtful; see the notes after them.", "values": {"host_band_gap_eV": 3.53, "stable_charges": [1, -1], "transition_levels": [{"charges": "+1/-1", "above_valence_band_eV": 2.5, "below_conduction_band_eV": 1.03}], "formation_energy_with_fermi_level_at_valence_band_top_eV": {"+1": -1.29, "-1": 3.71}, "formation_energy_with_fermi_level_in_mid_gap_eV": 0.48, "growth_for_these_energies": {"favours_the_defect": "most", "chemical_potentials_from_elements_at_0_K_eV": {"Sn": -1.77, "Bi": 0.0}, "in_equilibrium_with": ["the phases into which the crystal would decompose, in its place", "elemental Bi", "solid Ba₂Bi₂O₅ from the Materials Project", "solid BaBi₂O₄ (structure by analogy)", "solid BaSnO₃ from the Materials Project"]}}, "structure": {"cell": {"a": 10.462, "b": 6.046, "c": 6.11, "beta": 125.29}, "sites": [["Ba", "4i", 0.2488, 0, 0.7442], ["Bi", "2a", 0, 0, 0], ["Ta", "2d", 0, 0.5, 0.5], ["O", "4i", 0.2712, 0, 0.2073], ["O", "8j", 0.0347, 0.2678, 0.3073]], "relaxed_in": "r²SCAN", "starting_structure": "a calculated one from the Materials Project"}, "ground_state": {"method": "r²SCAN", "program": "our DFT code", "energy_above_hull_meV_per_atom": 10, "magnetic_order": "none"}, "notes_on_the_results": {"notes": ["The perfect crystal gains by a distortion that a defect or a carrier set off in another calculation, so it is probably unstable at 0 K, and these numbers are for the undistorted form.", "Aligned by the mean electrostatic potential, HSE06's valence-band top lies 0.50 eV below r²SCAN's, and its conduction-band bottom 0.20 eV above r²SCAN's, whose gap is 2.84 eV with the supercell's settings. These values leave out spin–orbit coupling, which narrows the ground state's gap by 0.59 eV. Unless it is said below, a deep level stays put while those edges move, so its depth changes by that edge's shift.", "The formation energies and levels are from single points in our DFT code with r²SCAN, at the same k-point, on the structures that VASP relaxed: the perfect cell's and the defect's at charges of +1, 0 and −1, and also as the trapped electron distorts it. The elements' energies are our DFT code's too, as the chemical potentials are. The structures, the spins and the orbitals that decide which states count are VASP's. So are r²SCAN's own gap and band edges above.", "The level (+1/−1) takes more than one electron at once (negative U), and there the charge 0 lies 0.28 eV higher with its electron self-trapped (and its self-interaction taken out).", "At a charge of −1, it has 6 O at 2.39 to 2.43 Å, where Bi had 6 O at 2.34 Å. At a charge of +1, it has 6 O at 2.12 Å, where Bi had 6 O at 2.34 Å.", "These energies put the crystal 10 meV per atom above its competing phases of other formulas, which is within the functional's error, so it is taken as level with them, which narrows the chemical potentials' range or fixes them.", "These further numbers aren't settled. The distortion that traps the electron costs 1.53 eV, so that its light would peak at 1.24 eV.", "With the Fermi level at the valence-band top, the formation energy is 1.49 eV at a charge of 0. By these runs that charge is never stable.", "O₂ is taken as no richer than at 1000 K and 1 bar, and all else is at 0 K. With the Fermi level less than 1.29 eV above the valence-band top its energy is below zero, so it would form until it had pushed the Fermi level back.", "The remaining notes are on the crystal's structure and ground state.", "Without spin–orbit coupling, a wide gap in r²SCAN of an oxide of Bi is typically within about 10% of the measured edge of absorption."]}, "run_times": {"this_property": ["Our DFT code, r²SCAN single point, 6 runs: from 7 s (10 atoms, 4×4×4 k-mesh) to 2.0 min (60 atoms, 1 k-point, spin-polarised) on 4 vCPUs, summing to 5.4 min.", "Our DFT code, HSE06 single point with band energies (10 atoms, 4×4×4 k-mesh, bands at 1 k-point): 62 s on 16 vCPUs (AMD EPYC).", "Our DFT code, r²SCAN single point with band energies, 2 runs (10 atoms, 5×5×5 k-mesh): 13 s (bands at 4 k-points) and 15 s (bands at 16 k-points) on 4 vCPUs.", "Our DFT code, r²SCAN DFPT Γ-point phonons, permittivity and Born charges with their ground state (10 atoms, 105 k-points, further k-points of its own for the field's response): 30 s on 16 vCPUs (AMD EPYC).", "Our DFT code, r²SCAN DFPT Γ-point phonons with their ground state (10 atoms, 7×7×7 k-mesh): 33 s on 16 vCPUs (AMD EPYC).", "pydefect, finite-size charge corrections, 14 runs: 2 s each on 4 vCPUs, summing to 28 s.", "Its runs, timed or not, include those on the perfect crystal, and any on an element, but not those behind its hull of competing phases."]}}